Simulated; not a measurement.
{"formula": "LuRh3B2", "space_group": "P6/mmm", "property": "relaxed structure and formation energy", "method": {"name": "r²SCAN", "program": "dft", "known_error": "On alloys and other crystals with few anions or none in our tests, it missed measured formation enthalpies by 0.05 eV per atom and volumes by 1.5% on average. Its competing phases and elements may have used one too. Put on one zero, their energies agreed within 0.13 meV per atom in nine of ten, but about one magnetic run in fifty ended in another state."}, "notes": ["A learned potential took the relaxation's first steps, and DFT finished it. No distortion of lower symmetry was looked for, except any that an order of spins or orbitals brings, so the crystal may be unstable against one.", "The hull is built from a list of measured and predicted phases of these elements, in the same method. Most of those were relaxed by a learned potential and then loosely by DFT, which in a few left the potential's cell as it was.", "In our tests the cohesive energies of 22 transition metals missed by 0.4 eV per atom on average, and a compound carries its elements' errors in proportion.", "The states at the Fermi level are averaged over about 0.1 eV.", "The formation energy is relative to hcp Lu (ferromagnetic in r²SCAN, unlike the real metal; the moments lower it by about 25 meV per atom), fcc Rh and α-rhombohedral B.", "Our list of phases has no other structure of this formula, so none was compared."], "structure": {"cell": {"a": 5.36, "c": 3.101}, "sites": [["Lu", "1a", 0, 0, 0], ["Rh", "3g", 0.5, 0, 0.5], ["B", "2c", "1/3", "2/3", 0]], "relaxed_in": "r²SCAN", "before_relaxation": {"source": "a calculated one from the Materials Project", "space_group": "P6/mmm", "cell": {"a": 5.404, "c": 3.119}, "sites": [["Lu", "1a", 0, 0, 0], ["Rh", "3g", 0.5, 0, 0.5], ["B", "2c", "1/3", "2/3", 0]]}}, "values": {"formation_energy_eV_per_atom": -0.76, "energy_above_hull_meV_per_atom": 2, "cohesive_energy_eV_per_atom": 6.27, "band_gap_eV": 0.0, "states_at_fermi_level_per_eV_per_atom": 0.35, "unenhanced_sommerfeld_coefficient_mJ_per_K2_per_mol_of_atoms": 0.82, "density_g_per_cm3": 10.88, "volume_Å3_per_atom": 12.86, "magnetic_order": "none", "dimensions_of_bonding": 3, "is_polar": false, "nearest_neighbours_Å": {"Rh–B": 2.19, "Lu–B": 3.09}, "neighbours": {"Lu": "6 B at 3.09 Å, 12 Rh at 3.10 Å and 2 Lu at 3.10 Å", "Rh": "4 B at 2.19 Å, 6 Rh (4 at 2.68 and 2 at 3.10 Å) and 4 Lu at 3.10 Å", "B": "6 Rh at 2.19 Å and 3 Lu at 3.09 Å"}, "lowest_mixture_of_other_formulas": [{"formula": "LuRh3B", "space_group": "Pm-3m", "share_of_atoms": 0.667, "formation_energy_eV_per_atom": -0.855, "structure_is_from": "the Materials Project"}, {"formula": "LuRhB4", "space_group": "Pbam", "share_of_atoms": 0.2, "formation_energy_eV_per_atom": -0.671, "structure_is_from": "the Materials Project"}, {"formula": "RhB", "space_group": "P6_3/mmc", "share_of_atoms": 0.133, "formation_energy_eV_per_atom": -0.435, "structure_is_from": "the Materials Project"}], "energy_above_that_mixture_meV_per_atom": 2}, "notes_on_the_results": {"notes": ["The relaxed crystal is itself among the listed phases, one from the Materials Project, and the Materials Project or the COD lists a sample in its space group.", "No lower state came from starting with parallel spins."]}, "run_times": {"relaxation_and_ground_state": ["r²SCAN single point, 5 runs (6 atoms): from 7 s (539 k-points, light settings) to 10 s (539 k-points, spin-polarised, light settings) on 4 vCPUs (AMD EPYC), summing to 43 s.", "r²SCAN relaxation, 2 runs (6 atoms, 5 steps): 12 s (588 k-points) and 20 s (1,296 k-points) on 4 vCPUs (AMD EPYC).", "r²SCAN single point with band energies (6 atoms, 832 k-points, bands at 223 k-points): 13 s on 4 vCPUs (AMD EPYC).", "Together these used 5.9 vCPU-minutes."]}}